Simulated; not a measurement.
{"formula": "Sc6Cu2Ag", "space_group": "Immm", "property": "relaxed structure and formation energy", "method": {"name": "r²SCAN", "program": "dft", "known_error": "On alloys and other crystals with few anions or none in our tests, it missed measured formation enthalpies by 0.05 eV per atom and volumes by 1.5% on average. Its competing phases and elements may have used any of our builds. Put on one zero, their energies agreed within 0.13 meV per atom in nine of ten, but about one magnetic run in fifty ended in another state."}, "notes": ["A learned potential took the relaxation's first steps, and DFT finished it. No distortion of lower symmetry was looked for, except any that an order of spins or orbitals brings, so the crystal may be unstable against one.", "The hull is built from a list of measured and predicted phases of these elements, in the same method. Most of those were relaxed by a learned potential and then loosely by DFT, which in a few left the potential's cell as it was.", "In our tests the cohesive energies of 22 transition metals missed by 0.4 eV per atom on average, and a compound carries its elements' errors in proportion.", "The states at the Fermi level are averaged over about 0.1 eV.", "A label such as Sc1 counts that element's sites, in the structure's order.", "The formation energy is relative to hcp Sc (ferromagnetic in r²SCAN, unlike the real metal; the moments lower that metal by about 40 meV per Sc atom), fcc Cu and fcc Ag.", "Our list of phases has no other structure of this formula, so none was compared."], "caution": "Some of these results are doubtful; see the notes after them.", "values": {"formation_energy_eV_per_atom": -0.162, "energy_above_hull_meV_per_atom": 42, "cohesive_energy_eV_per_atom": 4.03, "band_gap_eV": 0.0, "states_at_fermi_level_per_eV_per_atom": 1.0, "unenhanced_sommerfeld_coefficient_mJ_per_K2_per_mol_of_atoms": 2.37, "density_g_per_cm3": 4.55, "volume_Å3_per_atom": 20.47, "magnetic_order": "ferromagnetic", "kind_of_order_is_decided_in_this_method": false, "net_moment_μB_per_formula_unit": 0.46, "dimensions_of_bonding": 3, "is_polar": false, "nearest_neighbours_Å": {"Cu–Cu": 2.36, "Sc–Cu": 2.61, "Sc–Ag": 2.86}, "neighbours": {"Sc1": "3 Cu (1 at 2.65 and 2 at 2.81 Å), 1 Ag at 3.04 Å and 9 Sc at 3.24 to 3.40 Å", "Sc2": "2 Cu at 2.61 and 2.89 Å, 2 Ag at 2.86 and 3.00 Å and 9 Sc at 3.24 to 3.62 Å", "Sc3": "3 Cu (2 at 2.84 and 1 at 2.97 Å), 2 Ag at 3.00 and 3.44 Å and 9 Sc at 3.27 to 3.40 Å", "Cu1": "1 Cu at 2.46 Å, 8 Sc (2 at 2.61, 4 at 2.81 and 2 at 2.97 Å) and 1 Ag at 3.20 Å", "Cu2": "1 Cu at 2.36 Å and 8 Sc (2 at 2.65, 4 at 2.84 and 2 at 2.89 Å)", "Ag1": "8 Sc (4 at 2.86 and 4 at 3.00 Å) and 2 Cu at 3.20 Å", "Ag2": "12 Sc (4 at 3.00, 4 at 3.04 and 4 at 3.44 Å) [icosahedron]"}, "lowest_mixture_of_other_formulas": [{"formula": "Sc4CuAg", "space_group": "F-43m", "share_of_atoms": 0.667, "formation_energy_eV_per_atom": -0.202, "structure_is_by_analogy": true}, {"formula": "Sc2Cu", "space_group": "Pnma", "share_of_atoms": 0.333, "formation_energy_eV_per_atom": -0.205, "structure_is_by_analogy": true}], "energy_above_that_mixture_meV_per_atom": 42}, "structure": {"cell": {"a": 8.872, "b": 9.025, "c": 9.203}, "sites": [["Sc", "8l", 0, 0.2148, 0.1761], ["Sc", "8m", 0.2959, 0, 0.24], ["Sc", "8n", 0.3157, 0.2789, 0], ["Cu", "4e", 0.1388, 0, 0], ["Cu", "4i", 0, 0, 0.3716], ["Ag", "2b", 0, 0.5, 0.5], ["Ag", "2d", 0.5, 0, 0.5]], "relaxed_in": "r²SCAN", "before_relaxation": {"source": "a calculated one from the Alexandria database", "space_group": "Immm", "cell": {"a": 8.856, "b": 9.099, "c": 9.248}, "sites": [["Sc", "8l", 0, 0.2164, 0.1774], ["Sc", "8m", 0.2957, 0, 0.2425], ["Sc", "8n", 0.3161, 0.2762, 0], ["Cu", "4e", 0.1398, 0, 0], ["Cu", "4i", 0, 0, 0.371], ["Ag", "2b", 0, 0.5, 0.5], ["Ag", "2d", 0.5, 0, 0.5]]}}, "notes_on_the_results": {"notes": ["The magnetic order is undecided, since the lowest states are too close to rank with confidence. DFT often gives a metal weak moments that the real one lacks, so this one's may not be real."]}, "run_times": {"relaxation_and_ground_state": ["The learned potential PET-MAD, first guess at the structure, which DFT may not use (18 atoms): 13 s on 4 vCPUs (AMD EPYC).", "r²SCAN single point, 2 runs (18 atoms): 12 s (96 k-points, light settings) and 25 s (3×3×3 k-mesh, spin-polarised) on 4 vCPUs (AMD EPYC).", "r²SCAN single point, 9 runs: from 11 s to 3.6 min (both of those: 18 atoms, 96 k-points, spin-polarised, light settings) on 16 vCPUs, summing to 9.3 min.", "r²SCAN relaxation (18 atoms, 108 k-points, 6 steps): 12 s on 16 vCPUs (AMD EPYC).", "r²SCAN single point with band energies (18 atoms, 256 k-points, bands at 102 k-points, spin-polarised): 94 s on 16 vCPUs (Intel Xeon).", "Together these used 3.0 vCPU-hours."]}}